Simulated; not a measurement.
{"material": "amorphous SiO₂/largely crystalline HfO₂ with an oxide layer of 75% Nb and 25% Zr", "family": "dipole layers between amorphous silica and largely crystalline hafnia", "design": {"dopant": "Nb", "codopant": "Zr", "share": 25}, "added_cations_1e14_per_cm2": {"Nb": 5.44, "Zr": 1.81}, "method": "Learned potentials made this structure. NEP89 quenched the two films, and PET-MAD relaxed them, and then, with every mass set to 25 u, melted the middle of the stack at 5000 K, held it at 3200 K for 4.5 ps, cooled it to 1400 K in 9 ps and then to 100 K, and relaxed it. r²SCAN at 500 eV (PAW, Γ point, dipole correction) then relaxed it for up to 12 steps, towards 0.12 eV/Å. Atoms tagged 0 stayed where the potentials put them, and those tagged 2 moved as one body. The undoped stacks' and crystalline oxides' values were calculated beforehand in the DFT code, with the same PAW files. A threshold shift is the vacuum step of a blank, which is the same stack with a layer of HfO₂, less this stack's.", "check_against_measurements": "This method missed its check: for six elements, differences between mean shifts were 0.32 V off, where 0.25 was allowed and predicting no change gives 0.44. That supports a large change's direction, and not its size. The other quantities are unchecked. No measured shift was compared for Nb. No measured shift was compared for Zr.", "limits": "There is no silicon channel, gate metal or fixed charge, and the layer was put at the interface by hand. The potentials have no explicit long-range electrostatics. PET-MAD's energies favour large dipoles more than r²SCAN's do, so it probably exaggerates differences between layers. The slab's free faces can set its gap. The melt's height is fixed by an assumed volume for each oxide, which the added thickness mostly repeats.", "note": "This is one small glass. Its step scatters from glass to glass by 0.6 to 1.2 V, depending on the layer, so only the mean of many is a prediction. A state's shares are as the DFT code divides it among the atoms, and another division would give other shares.", "zero_of_the_shifts": "The blank only adds HfO₂ to HfO₂, which should shift nothing, yet its vacuum step lies 0.26 ± 0.05 V from that of the stack with no layer, for an unknown cause. So the zero of these shifts is unsure by about that much, and those from the blank were mostly more negative than the measured ones. This layer's mean shift is negative from the blank and positive from the stack with no layer, so the calculation doesn't show which way it moves a threshold.", "threshold_shift_of_all_cells_V": {"mean": -0.156, "standard_error": 0.06, "cells": 126, "mean_from_the_stack_with_no_layer": 0.112}, "r2SCAN": {"vacuum_step_hafnia_less_silica_eV": -2.132, "slab_gap_eV": 3.129, "highest_filled_state_shares": {"O": 0.95, "Si": 0.03, "Hf": 0.01, "Zr": 0.0, "Nb": 0.0}, "lowest_empty_state_shares": {"O": 0.32, "Si": 0.0, "Hf": 0.06, "Zr": 0.0, "Nb": 0.62}, "threshold_shift_V": 1.134, "largest_force_left_eV_per_angstrom": 0.111, "dopants": {"Nb": {"effective_coordination_number": 4.88, "oxygen_bond_angstrom": 1.932, "share_of_its_oxygens_on_Si": 0.21, "share_of_its_oxygens_on_Hf": 0.72}, "Zr": {"effective_coordination_number": 5.99, "oxygen_bond_angstrom": 2.127, "share_of_its_oxygens_on_Si": 0.07, "share_of_its_oxygens_on_Hf": 0.86}}, "Si_O_Si_bridges": 43, "oxygens_on_one_Si": 10, "O_O_bonds": 0}, "structure_from_the_learned_potentials": {"cell_angstrom": [10.5, 10.5, 30.0], "elements": "O O Si Si Si Si O Si O O O Si O O O O O O O O Si Si Si Si O O O O O O O Si O O O O O O Si O Si O O O Si Si Si Si O O Si Si Si O O O Si O O O O O O Si Si Si O O O O O O Hf O O O Hf O Hf O O Hf Hf O Hf O O O O Hf O Hf Hf O O O O O O O O O O O O O O O O Hf O O Hf Hf O Hf O O O O Hf Hf Hf O Hf Hf Hf Hf O O O O O O Hf O O O O Hf Hf O O Hf Zr O O O O O Nb O O O O O O O Nb Nb O O Nb O O Nb O O O Zr Nb", "tags": "010000111110011101010010010000100010011011011011111011111011000100110000112111222221222122211122112221212111111212222112121212211211222112112121111111111111111111111111111", "positions_angstrom": [[1.488, 1.186, 7.199], [3.928, 1.504, 10.219], [5.208, 3.607, 6.543], [2.001, 6.512, 8.764], [0.108, 1.765, 7.893], [2.524, 10.424, 6.973], [0.717, 3.494, 11.537], [8.347, 0.992, 11.685], [3.944, 3.161, 12.203], [4.387, 0.784, 12.9], [8.068, 2.03, 10.448], [10.142, 4.735, 8.193], [2.964, 9.984, 8.492], [9.0, 7.63, 10.65], [4.516, 9.579, 10.517], [7.404, 1.105, 12.978], [0.076, 7.246, 5.399], [6.126, 8.932, 17.098], [6.92, 10.474, 6.411], [4.503, 7.333, 11.825], [5.449, 0.636, 6.745], [6.545, 5.991, 6.684], [3.528, 4.332, 13.186], [3.738, 6.014, 6.408], [5.057, 3.62, 8.159], [6.644, 4.105, 10.316], [7.717, 6.801, 5.928], [5.443, 2.107, 6.066], [2.614, 6.814, 5.575], [1.752, 9.341, 6.041], [2.421, 7.002, 10.221], [5.653, 4.68, 9.222], [9.348, 0.839, 7.384], [1.266, 7.563, 7.768], [6.536, 8.07, 10.33], [9.539, 5.99, 7.372], [3.376, 6.123, 7.993], [9.753, 8.597, 12.939], [10.23, 4.48, 12.359], [9.103, 8.836, 6.514], [9.42, 8.995, 14.46], [0.388, 1.723, 9.529], [10.342, 3.314, 7.413], [9.931, 1.225, 12.007], [8.156, 3.641, 10.473], [9.23, 7.217, 6.328], [3.577, 1.631, 11.805], [5.429, 8.57, 11.398], [4.463, 5.281, 10.155], [9.074, 4.34, 9.344], [0.631, 1.9, 11.158], [4.172, 0.146, 9.37], [3.588, 6.266, 11.084], [8.72, 4.091, 11.91], [0.056, 6.042, 11.991], [8.428, 6.425, 13.287], [9.376, 7.172, 12.186], [7.96, 9.428, 8.608], [1.985, 1.282, 11.784], [8.175, 10.036, 11.065], [6.523, 4.466, 6.117], [3.907, 4.44, 5.98], [3.986, 0.092, 6.225], [7.958, 8.787, 10.104], [1.427, 7.761, 6.151], [8.323, 10.082, 7.182], [4.717, 4.916, 14.146], [2.874, 5.485, 12.302], [5.176, 6.732, 6.218], [1.083, 5.178, 8.804], [6.45, 5.825, 8.335], [5.37, 0.556, 8.365], [7.41, 1.734, 20.427], [9.164, 6.778, 17.672], [7.508, 4.315, 22.778], [9.264, 8.307, 20.827], [5.904, 0.15, 13.968], [3.103, 2.987, 19.816], [7.508, 8.096, 24.157], [0.513, 6.85, 22.576], [4.008, 4.321, 22.788], [5.759, 5.432, 23.062], [4.006, 8.099, 24.163], [9.3, 5.76, 20.668], [5.758, 0.188, 23.07], [0.508, 4.32, 22.788], [9.258, 1.55, 24.55], [7.23, 4.205, 14.995], [2.257, 1.555, 24.558], [4.008, 2.851, 24.181], [5.758, 1.552, 24.548], [0.54, 7.138, 20.51], [7.568, 7.096, 20.489], [3.918, 8.477, 18.575], [2.258, 9.248, 24.594], [2.258, 4.0, 24.601], [0.258, 3.817, 19.018], [4.353, 9.474, 15.178], [9.254, 3.996, 24.599], [0.511, 9.574, 22.778], [4.0, 1.602, 22.595], [5.759, 5.686, 20.981], [2.257, 6.805, 24.541], [0.492, 8.636, 19.096], [7.507, 1.598, 22.592], [0.456, 0.536, 18.573], [7.662, 8.514, 18.927], [7.212, 5.823, 18.935], [5.77, 0.402, 20.904], [5.766, 4.499, 19.284], [1.101, 6.338, 18.627], [3.996, 6.85, 22.577], [5.784, 9.607, 19.046], [0.51, 8.098, 24.162], [5.76, 9.243, 24.589], [2.258, 0.193, 23.075], [7.508, 9.57, 22.771], [4.047, 5.556, 19.033], [9.068, 0.612, 20.885], [4.006, 9.575, 22.778], [8.956, 5.55, 15.061], [0.508, 2.85, 24.182], [2.243, 9.76, 19.182], [9.259, 6.8, 24.53], [9.279, 9.798, 19.393], [9.258, 5.431, 23.062], [2.258, 5.438, 23.066], [3.981, 7.02, 20.435], [5.699, 8.186, 20.486], [5.761, 3.997, 24.6], [7.369, 0.491, 18.87], [2.457, 0.451, 20.89], [5.756, 6.803, 24.528], [0.51, 1.602, 22.595], [7.508, 2.848, 24.178], [2.175, 5.664, 20.9], [2.253, 7.395, 15.834], [9.257, 9.241, 24.588], [2.364, 8.254, 20.635], [9.124, 4.83, 18.592], [9.26, 0.187, 23.071], [5.611, 2.872, 20.493], [7.506, 6.844, 22.574], [2.066, 4.555, 19.05], [0.561, 7.589, 17.041], [7.221, 6.595, 15.848], [7.89, 9.297, 15.039], [0.394, 5.604, 16.023], [9.659, 7.626, 15.379], [2.438, 3.799, 14.255], [5.699, 5.317, 15.684], [1.983, 9.468, 17.132], [8.946, 4.142, 16.727], [5.736, 4.063, 17.16], [0.939, 2.144, 16.046], [2.464, 4.211, 17.064], [10.463, 10.115, 14.998], [10.236, 4.265, 13.994], [0.032, 0.611, 16.674], [3.998, 1.579, 20.517], [8.934, 1.424, 16.686], [7.716, 3.283, 19.051], [3.67, 8.409, 16.44], [9.445, 9.337, 17.272], [6.084, 9.098, 12.748], [7.843, 8.218, 16.795], [6.251, 1.425, 15.583], [4.69, 6.695, 16.39], [4.119, 0.488, 18.93], [7.338, 2.712, 16.47], [1.288, 3.97, 15.685]]}, "structure_after_r2SCAN": {"cell_angstrom": [10.5, 10.5, 30.0], "elements": "O O Si Si Si Si O Si O O O Si O O O O O O O O Si Si Si Si O O O O O O O Si O O O O O O Si O Si O O O Si Si Si Si O O Si Si Si O O O Si O O O O O O Si Si Si O O O O O O Hf O O O Hf O Hf O O Hf Hf O Hf O O O O Hf O Hf Hf O O O O O O O O O O O O O O O O Hf O O Hf Hf O Hf O O O O Hf Hf Hf O Hf Hf Hf Hf O O O O O O Hf O O O O Hf Hf O O Hf Zr O O O O O Nb O O O O O O O Nb Nb O O Nb O O Nb O O O Zr Nb", "tags": "010000111110011101010010010000100010011011011011111011111011000100110000112111222221222122211122112221212111111212222112121212211211222112112121111111111111111111111111111", "positions_angstrom": [[1.488, 1.186, 7.199], [3.913, 1.523, 10.175], [5.208, 3.607, 6.543], [2.001, 6.512, 8.764], [0.108, 1.765, 7.893], [2.524, 10.424, 6.973], [0.731, 3.488, 11.505], [8.364, 1.017, 11.609], [3.862, 3.225, 12.096], [4.44, 0.905, 12.848], [8.103, 2.022, 10.35], [10.142, 4.735, 8.193], [2.964, 9.984, 8.492], [9.028, 7.64, 10.532], [4.527, 9.606, 10.531], [7.423, 1.211, 12.892], [0.076, 7.246, 5.399], [6.085, 9.101, 16.849], [6.92, 10.474, 6.411], [4.508, 7.378, 11.845], [5.449, 0.636, 6.745], [6.545, 5.991, 6.684], [3.494, 4.379, 13.106], [3.738, 6.014, 6.408], [5.057, 3.62, 8.159], [6.626, 4.075, 10.317], [7.717, 6.801, 5.928], [5.443, 2.107, 6.066], [2.614, 6.814, 5.575], [1.752, 9.341, 6.041], [2.434, 7.052, 10.2], [5.653, 4.68, 9.222], [9.348, 0.839, 7.384], [1.266, 7.563, 7.768], [6.547, 8.08, 10.369], [9.539, 5.99, 7.372], [3.376, 6.123, 7.993], [9.811, 8.619, 12.789], [10.224, 4.485, 12.273], [9.103, 8.836, 6.514], [9.407, 9.129, 14.254], [0.397, 1.714, 9.52], [10.342, 3.314, 7.413], [9.938, 1.223, 11.974], [8.145, 3.633, 10.431], [9.23, 7.217, 6.328], [3.569, 1.673, 11.75], [5.437, 8.61, 11.419], [4.488, 5.33, 10.164], [9.064, 4.365, 9.338], [0.648, 1.891, 11.132], [4.172, 0.146, 9.37], [3.602, 6.328, 11.065], [8.714, 4.061, 11.875], [0.06, 6.032, 11.872], [8.442, 6.485, 13.149], [9.417, 7.192, 12.051], [7.96, 9.428, 8.608], [1.992, 1.27, 11.776], [8.169, 10.032, 11.069], [6.523, 4.466, 6.117], [3.907, 4.44, 5.98], [3.986, 0.092, 6.225], [7.955, 8.799, 10.083], [1.427, 7.761, 6.151], [8.323, 10.082, 7.182], [4.749, 4.883, 14.021], [2.846, 5.568, 12.274], [5.176, 6.732, 6.218], [1.083, 5.178, 8.804], [6.45, 5.825, 8.335], [5.37, 0.556, 8.365], [7.396, 1.952, 20.188], [9.129, 6.92, 17.485], [7.474, 4.61, 22.546], [9.217, 8.545, 20.588], [5.957, 0.284, 13.91], [3.289, 3.291, 19.486], [7.475, 8.391, 23.925], [0.48, 7.145, 22.344], [3.975, 4.616, 22.556], [5.725, 5.727, 22.829], [3.973, 8.394, 23.931], [9.255, 6.003, 20.477], [5.725, 0.483, 22.838], [0.475, 4.615, 22.555], [9.224, 1.845, 24.318], [7.269, 4.345, 14.958], [2.224, 1.85, 24.325], [3.974, 3.146, 23.949], [5.725, 1.847, 24.316], [0.503, 7.377, 20.286], [7.522, 7.319, 20.246], [3.854, 8.713, 18.329], [2.225, 9.542, 24.362], [2.225, 4.295, 24.368], [0.237, 4.041, 19.04], [4.289, 9.688, 15.028], [9.221, 4.291, 24.367], [0.478, 9.869, 22.546], [3.967, 1.897, 22.362], [5.702, 5.97, 20.756], [2.223, 7.1, 24.309], [0.461, 8.838, 18.874], [7.473, 1.893, 22.36], [0.42, 0.726, 18.405], [7.634, 8.708, 18.67], [7.184, 5.968, 18.757], [5.739, 0.661, 20.665], [5.66, 4.722, 19.094], [1.055, 6.535, 18.427], [3.963, 7.145, 22.345], [5.75, 9.831, 18.747], [0.477, 8.392, 23.93], [5.727, 9.538, 24.357], [2.225, 0.488, 22.843], [7.475, 9.865, 22.539], [4.009, 5.855, 18.808], [9.032, 0.838, 20.655], [3.973, 9.87, 22.546], [8.938, 5.69, 14.946], [0.475, 3.146, 23.95], [2.175, 10.03, 18.954], [9.226, 7.095, 24.297], [9.253, 10.018, 19.156], [9.225, 5.726, 22.829], [2.224, 5.732, 22.834], [3.94, 7.305, 20.202], [5.67, 8.452, 20.215], [5.728, 4.292, 24.368], [7.331, 0.709, 18.618], [2.432, 0.772, 20.64], [5.723, 7.098, 24.296], [0.476, 1.897, 22.363], [7.475, 3.144, 23.946], [2.164, 5.941, 20.691], [2.181, 7.63, 15.638], [9.224, 9.536, 24.355], [2.32, 8.536, 20.413], [9.12, 5.006, 18.433], [9.226, 0.482, 22.838], [5.652, 3.122, 20.334], [7.473, 7.139, 22.342], [2.031, 4.774, 18.886], [0.518, 7.778, 16.844], [7.196, 6.739, 15.711], [7.88, 9.474, 14.831], [0.392, 5.852, 15.787], [9.562, 7.794, 15.231], [2.403, 3.894, 14.192], [5.681, 5.42, 15.54], [1.906, 9.738, 16.906], [9.147, 4.229, 16.581], [5.672, 4.216, 17.024], [1.027, 2.248, 15.916], [2.34, 4.439, 16.919], [10.474, 10.226, 14.774], [10.218, 4.323, 13.915], [0.117, 0.72, 16.441], [4.021, 1.813, 20.274], [9.004, 1.533, 16.468], [7.709, 3.439, 18.758], [3.643, 8.569, 16.237], [9.434, 9.487, 17.059], [6.078, 9.176, 12.76], [7.825, 8.378, 16.587], [6.298, 1.553, 15.563], [4.65, 6.853, 16.103], [4.107, 0.717, 18.687], [7.418, 2.825, 16.422], [1.175, 4.121, 15.537]]}, "run_times": ["melt and quench of 2 cells with the learned potential PET-MAD, 64 runs (171 atoms): 4,089 to 6,558 s each on 4 vCPUs (AMD EPYC).", "r²SCAN relaxation, 128 runs (171 atoms): 105 to 1,025 s each on 16 vCPUs (AMD EPYC, Intel Xeon).", "HSE06 single point, 4 runs (171 atoms): 503 to 756 s each on 16 vCPUs (AMD EPYC)."]}